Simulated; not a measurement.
{"formula": "MnPd12Cu3", "space_group": "P4/mmm", "property": "magnetic ground state among collinear orders", "method": {"name": "r²SCAN", "program": "dft", "known_error": "On metals of V to Ni other than oxides and halides in our tests, it told rightly whether a magnet has a net moment or is an antiferromagnet in 82 of 96, made strong magnets' net moments 14% too large on average, and gave moments to 13 of 22 that have no magnetic order. Its competing phases and elements may have used any of our builds. Put on one zero, their energies agreed within 0.13 meV per atom in nine of ten, but about one magnetic run in fifty ended in another state."}, "notes": ["The moments are spins alone, and a site's is that within a sphere whose radius is about 0.4 of its atom's shortest bond.", "A label such as Pd1 counts that element's sites, in the structure's order.", "Plain r²SCAN's moments in the antiferromagnetic metals that we tested were about right where the measured ones are large, but 1 to 2 μB too high where those are about 2 μB or less. Plain r²SCAN also gives moments, small or large, to many metals that have no magnetic order."], "caution": "Some of these results are doubtful; see the notes after them.", "values": {"magnetic_order": "antiferromagnetic", "kind_of_order_is_decided_in_this_method": true, "net_moment_μB_per_formula_unit": 0.0, "site_moments_μB": {"Mn": [4.17, -4.17], "Pd1": [0.25, -0.25], "Pd3": [0.13, -0.13], "Pd4": [0.2, -0.2], "Pd5": [0.07, -0.07]}, "list_of_orders": [{"order": "the ground state's order (spins opposed in none of the Mn–Mn pairs at 3.86 Å and all at 15.37 Å)", "energy_meV_per_magnetic_atom": -4.2}, {"order": "parallel spins", "energy_meV_per_magnetic_atom": 0}, {"order": "spins opposed in 1/4 of the Mn–Mn pairs at 3.86 Å and none at 15.37 Å", "energy_meV_per_magnetic_atom": 31}, {"order": "spins opposed in all of the Mn–Mn pairs at 3.86 Å and none at 15.37 Å", "energy_meV_per_magnetic_atom": 42}]}, "structure": {"cell": {"a": 3.86, "c": 15.366}, "sites": [["Mn", "1a", 0, 0, 0], ["Pd", "1c", 0.5, 0.5, 0], ["Pd", "1d", 0.5, 0.5, 0.5], ["Pd", "2h", 0.5, 0.5, 0.2521], ["Pd", "4i", 0, 0.5, 0.128], ["Pd", "4i", 0, 0.5, 0.3764], ["Cu", "1b", 0, 0, 0.5], ["Cu", "2g", 0, 0, 0.2528]], "relaxed_in": "r²SCAN", "starting_structure": "a calculated one from the Alexandria database"}, "ground_state": {"method": "r²SCAN", "program": "dft", "energy_above_hull_meV_per_atom": 8}, "notes_on_the_results": {"notes": ["By their coarse meshes of k-points, the list's energies can be several meV off.", "Spins are parallel out to 13.92 Å, and opposed in all of the Mn–Mn pairs at 15.37 Å and in none at 15.44 Å. The spins form alternating (001) layers, 15.4 Å apart.", "This is the lowest state found from seven collinear starts. The list's distances and energies, per Mn, are from rougher runs with fewer k-points, on the structure relaxed from parallel spins. With the full k-points, and relaxed only where that promised a gain, this state lies 4.6 meV per Mn below parallel spins. Relaxing this order promised next to no gain, so its structure is the one to which the parallel start relaxed. The list leaves out further states, from +43 up."]}}